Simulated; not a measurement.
{"formula": "Y3InS6", "space_group": "Pnnm", "property": "band gap under pressure", "method": {"name": "r²SCAN, from cells of slightly less and more volume with the shape and atoms relaxed, at 0 K", "program": "dft", "known_error": "In our tests of r²SCAN on nine mostly stiff crystals without moments, the gap's dE/d ln V was on average 1.0 eV from the measured one and its dE/dP 7 meV per GPa, though a soft crystal's error per GPa can be many times that."}, "notes": ["The remaining notes are on the crystal's structure and ground state.", "The gap in r²SCAN is typically 20 to 30% too narrow, by our tests."], "structure": {"cell": {"a": 13.51, "b": 16.473, "c": 3.847}, "sites": [["Y", "4g", 0.2488, 0.1073, 0], ["Y", "4g", 0.3105, 0.8543, 0], ["Y", "4g", 0.4612, 0.2757, 0], ["In", "2a", 0, 0, 0], ["In", "2c", 0, 0.5, 0], ["S", "4g", 0.1116, 0.8824, 0], ["S", "4g", 0.1126, 0.2539, 0], ["S", "4g", 0.1821, 0.713, 0], ["S", "4g", 0.1919, 0.4796, 0], ["S", "4g", 0.404, 0.5861, 0], ["S", "4g", 0.4805, 0.1047, 0]], "relaxed_in": "r²SCAN", "starting_structure": "a calculated one from the Materials Cloud three-dimensional crystals database, as copied in the data set Massive Atomic Diversity"}, "values": {"gap_slope_with_pressure_meV_per_GPa": -27.7, "gap_slope_with_log_volume_eV": 2.35, "least_direct_gap_slope_with_log_volume_eV": 2.35, "hydrostatic_bulk_modulus_GPa": 84.9}, "ground_state": {"method": "r²SCAN", "program": "dft", "energy_above_hull_meV_per_atom": 12, "band_gap_eV": 1.38, "magnetic_order": "none"}, "notes_on_the_results": {"notes": ["With 2% less and more volume (steps of 0.02 in ln V), and the shape and atoms relaxed, the pressure changes by +1.78 and −1.62 GPa, which is a bulk modulus of 84.9 GPa. Each 1% of volume changes a by 0.40%, b by 0.27% and c by 0.33%.", "The r²SCAN gap changes by −47 meV when squeezed and by +47 meV when stretched, so dE/d ln V is 2.35 eV and dE/dP is −27.7 meV per GPa.", "The gap stays direct, so the least direct gap has nearly the same slope."]}, "run_times": {"this_property": ["r²SCAN relaxation in a fixed cell, 8 runs (40 atoms, 60 k-points): from 22 s (3 steps) to 59 s (5 steps) on 16 vCPUs (AMD EPYC), summing to 5.1 min.", "r²SCAN single point with band energies, 3 runs (40 atoms, 12 k-points, bands at 21 k-points): 18 to 21 s each on 16 vCPUs (AMD EPYC), summing to 59 s.", "Together these used 98 vCPU-minutes."]}}